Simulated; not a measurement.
{"formula": "Y2CrN4", "space_group": "P2_1/m", "property": "spin–orbit splittings at the band edges", "method": {"name": "r²SCAN with spin–orbit coupling", "program": "dft", "known_error": "In our tests on 11 semiconductors with no atom heavier than tellurium, r²SCAN's split-off energies were typically 5% under the measured ones (in Carrier and Wei, arXiv:cond-mat/0403409), while its gaps are usually too narrow, and its spin splittings have had only one test against measurement (Sakano et al., arXiv:1205.3005)."}, "notes": ["The bands, and so the gap, were made self-consistent with spin–orbit coupling, with no atom moved.", "The crystal has an inversion, which with time reversal keeps every level twofold, so no band's spins are split.", "Coordinates of k are in the reciprocal axes of the conventional cell.", "The remaining notes are on the crystal's structure and ground state.", "The gap in r²SCAN is typically 20 to 30% too narrow, by our tests."], "values": {"r²SCAN_gap_without_the_coupling_eV": 1.45, "r²SCAN_gap_with_the_coupling_eV": 1.45, "valence_top_at": "near k = (0.53, 0, −0.14)", "conduction_bottom_at": "Γ", "valence_spin_splitting_meV": 0, "valence_spin_splitting_coefficient_α_eV_Å": 0, "conduction_spin_splitting_meV": 0, "conduction_spin_splitting_coefficient_α_eV_Å": 0}, "structure": {"cell": {"a": 5.474, "b": 5.429, "c": 6.606, "beta": 108.14}, "sites": [["Y", "2e", 0.2003, 0.25, 0.0369], ["Y", "2e", 0.273, 0.25, 0.5641], ["Cr", "2e", 0.7557, 0.25, 0.1989], ["N", "2e", 0.5513, 0.25, 0.3521], ["N", "2e", 0.586, 0.25, 0.936], ["N", "4f", 0.0323, 0.5055, 0.7427]], "relaxed_in": "r²SCAN", "starting_structure": "a calculated one from the Alexandria database"}, "ground_state": {"method": "r²SCAN", "program": "dft", "energy_above_hull_meV_per_atom": 75, "magnetic_order": "none"}, "notes_on_the_results": {"notes": ["Without the coupling, neither edge is a threefold level that lies clear of the other bands, so no split-off energy is given."]}, "run_times": {"this_property": ["r²SCAN+SOC single point with band energies (14 atoms, 60 k-points, with a search for the band edges over many further k-points): 28 s on 16 vCPUs (Intel Xeon)."]}}